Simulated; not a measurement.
{"formula": "La2AgZn5", "space_group": "Cmcm", "property": "plasma frequency and Fermi velocity", "method": {"name": "r²SCAN", "program": "The DFT code and BoltzTraP2 26.3.1", "known_error": "In our tests on 28 metals, its plasma frequencies missed the measured ones by 13% in the median and were mostly too high, most of all in the magnets Fe and FeSn, at 1.7 and 2.6 times the measured."}, "notes": ["BoltzTraP2 interpolated the bands from 770 irreducible k-points. The sums over the Fermi surface are at 300 K, without spin–orbit coupling. The plasma frequency is Drude's, unscreened. All electrons are taken to have one mean free path λ, which isn't calculated. Correlations that make electrons heavier are left out."], "structure": {"cell": {"a": 4.407, "b": 16.691, "c": 9.129}, "sites": [["La", "4a", 0, 0, 0], ["La", "4c", 0, 0.2024, 0.25], ["Ag", "4c", 0, 0.5554, 0.25], ["Zn", "4c", 0, 0.3979, 0.25], ["Zn", "8f", 0, 0.1838, 0.6107], ["Zn", "8f", 0, 0.3451, 0.5152]], "relaxed_in": "r²SCAN", "starting_structure": "a calculated one from the Alexandria database"}, "values": {"plasma_frequency_eV": 3.08, "rms_fermi_velocity_1e5_m_per_s": 3.3, "resistivity_times_mean_free_path_1e-16_ohm_m2": 18.4, "lowest_plasma_frequency_eV": 2.13, "highest_plasma_frequency_eV": 3.71, "resistivity_times_mean_free_path_along_best_axis_1e-16_ohm_m2": 12.9, "resistivity_times_mean_free_path_along_worst_axis_1e-16_ohm_m2": 34.1}, "ground_state": {"method": "r²SCAN", "program": "dft", "energy_above_hull_meV_per_atom": 20, "magnetic_order": "none"}, "notes_on_the_results": {"notes": ["The plasma frequency is 3.71 eV along a, 3.18 along c and 2.13 along b, with a root mean square of 3.08. On their own k-mesh, these sums have 0.70 states per eV and atom at the Fermi level.", "The resistivity times λ is 12.9 × 10⁻¹⁶ Ω m² along a, 17.7 along c and 34.1 along b, with a harmonic mean of 18.4."]}, "run_times": {"this_property": ["r²SCAN single point with band energies, 7 runs (16 atoms, 144 k-points): from 18 s (bands at 64 k-points) to 63 s (bands at 770 k-points) on 16 vCPUs (AMD EPYC), summing to 4.4 min.", "BoltzTraP2, band interpolation and Boltzmann transport, 4 runs (16 atoms, 11 bands): from 2 s (64 irreducible k-points) to 7 s (770 irreducible k-points) on 4 vCPUs (AMD EPYC), summing to 15 s.", "Together these used 72 vCPU-minutes."]}}